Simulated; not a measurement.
{"formula": "C6H3N5O6", "space_group": "Pca2_1", "property": "Bader charges", "method": {"name": "r²SCAN+rVV10, with Bader's analysis of the density", "program": "our DFT code", "known_error": "In our tests on over 100 crystals, our DFT code's and VASP's mean charges of an element differed by 0.01 e in the median, and by about 0.3 e at most, in perchlorates, where our DFT code's match a calculation with all the electrons."}, "notes": ["Sites are numbered by element in the order of the structure's list, and are given only where an element's atoms differ by 0.05 e or more.", "A Bader charge is not an oxidation state: in a salt it's usually smaller, and in an alloy it also counts how the atoms share the space.", "Our own script averages the atoms' charges, and gives any maximum of the density on a bond between two like atoms of a non-metal or metalloid to those atoms."], "caution": "The crystal's structure or ground state is in some doubt; see the notes after the results.", "values": {"mean_charges_e": {"C": 0.53, "H": 0.2, "O": -0.49, "N": -0.17}, "charges_of_unlike_sites_e": {"C1": 0.41, "C2": 0.11, "C3": 0.83, "C4": 0.85, "C5": 0.14, "C6": 0.84, "N1": 0.28, "N2": -0.85, "N3": -0.86, "N4": 0.29, "N5": 0.29}, "mean_basin_volumes_Å3": {"C": 9.3, "H": 5.3, "O": 15.8, "N": 7.9}}, "structure": {"cell": {"a": 13.161, "b": 6.971, "c": 9.234}, "sites": [["C", "4a", 0.0135, 0.1413, 0], ["C", "4a", 0.0616, 0.0079, 0.0858], ["C", "4a", 0.0771, 0.4877, 0.947], ["C", "4a", 0.1508, 0.0923, 0.137], ["C", "4a", 0.1672, 0.5713, 0.9908], ["C", "4a", 0.2182, 0.4334, 0.07], ["H", "4a", 0.0326, 0.8693, 0.1168], ["H", "4a", 0.0585, 0.8588, 0.4448], ["H", "4a", 0.1964, 0.7093, 0.9579], ["O", "4a", 0.0028, 0.737, 0.8353], ["O", "4a", 0.066, 0.5478, 0.3153], ["O", "4a", 0.1335, 0.2757, 0.6075], ["O", "4a", 0.1363, 0.589, 0.6186], ["O", "4a", 0.2025, 0.8683, 0.2962], ["O", "4a", 0.2414, 0.162, 0.8201], ["N", "4a", 0, 0.5637, 0.8603], ["N", "4a", 0.0729, 0.3017, 0.9988], ["N", "4a", 0.1578, 0.2721, 0.0795], ["N", "4a", 0.1777, 0.4317, 0.6024], ["N", "4a", 0.2088, 0.0376, 0.2573]], "relaxed_in": "r²SCAN+rVV10", "starting_structure": "a measured one from the Crystallography Open Database"}, "ground_state": {"method": "r²SCAN+rVV10", "program": "our DFT code", "energy_above_hull_meV_per_atom": 751, "magnetic_order": "none"}, "notes_on_the_results": {"notes": ["The basins leave out 3% of the cell, where the density is under 0.001 electrons per bohr³.", "The remaining notes are on the crystal's structure and ground state.", "In our tests on crystals of molecules, so narrow a gap in r²SCAN+rVV10 was typically 25 to 40% narrower than HSE06's, which may itself be too narrow."]}, "run_times": {"this_property": ["Our DFT code, r²SCAN+rVV10 single point with Bader charges (80 atoms, 48 k-points): 63 s on 16 vCPUs (Intel Xeon)."]}}